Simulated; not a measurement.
{"formula": "Hf3Pd3Sb4", "space_group": "I-43d", "property": "orbital make-up of the electronic states", "method": {"name": "r²SCAN, with Löwdin's projections of the states", "program": "our DFT code", "known_error": "In our tests on 61 crystals, our DFT code and VASP agreed within 0.05 eV on a centre and 1 point on a share nine times in ten, but another choice of orbitals often changes a share by 10 to 60% of itself, and typically moves a centre by 0.1 eV, or by 0.3 for an early metal's d and 0.7 for a metal's p."}, "notes": ["Our DFT code projects the states on free atoms' orbitals, made orthogonal by Löwdin's method, and our own script averages over energy, so counts and shares are approximate.", "A shell's centre is the mean energy of the middle 80% of its filled states, over all its element's atoms, and its marks are the means around their 10% and 90% points. Its count includes its share of the bonds, so a formally empty shell has one too.", "Energies are from the valence-band top, and states are counted down to −12 eV, or −17 for Hf 5d, Sb 5s and Sb 5p. A shell may have gaps between its marks, so its centre is a mean and needn't be a level. Weight in a distant band can pull a mark far out, and the centre too.", "The shares of the highest filled and the lowest empty state are means over any states that are degenerate with them. Those within 0.3 eV can differ, since a flatter band nearby can outweigh that state.", "The rest of the states lies in shells that aren't named, such as most elements' outer s, or in no orbital, as between the atoms. Most metals' empty p shells aren't projected on, so their neighbours' counts and shares take in part of that weight.", "These states are calculated without spin–orbit coupling, which would split Hf 5d and Sb 5p."], "caution": "The crystal's structure or ground state is in some doubt; see the notes after the results.", "values": {"filled_shells": {"Hf 5d": {"electrons_per_atom": 2.9, "centre_eV": -2.31, "lower_mark_eV": -6.8, "upper_mark_eV": -0.4}, "Pd 4d": {"electrons_per_atom": 9.2, "centre_eV": -3.92, "lower_mark_eV": -5.3, "upper_mark_eV": -2.1}, "Sb 5s": {"electrons_per_atom": 1.6, "centre_eV": -9.47, "lower_mark_eV": -11.1, "upper_mark_eV": -3.4}, "Sb 5p": {"electrons_per_atom": 3.6, "centre_eV": -3.14, "lower_mark_eV": -6.0, "upper_mark_eV": -0.5}}, "shares_within_0.3_eV_of_the_valence_band_top_percent": {"Sb 5p": 43, "Hf 5d": 37, "Pd 4d": 10, "Sb 5s": 1, "the rest": 8}, "shares_within_0.3_eV_of_the_conduction_band_bottom_percent": {"Hf 5d": 62, "Sb 5p": 12, "Pd 4d": 12, "Sb 5s": 1, "the rest": 13}, "shares_of_the_highest_filled_state_percent": {"Hf 5d": 44, "Sb 5p": 43, "Pd 4d": 5, "Sb 5s": 1, "the rest": 7}, "shares_of_the_lowest_empty_state_percent": {"Hf 5d": 63, "Pd 4d": 15, "Sb 5p": 12, "the rest": 10}}, "structure": {"cell": {"a": 9.375}, "sites": [["Hf", "12a", 0.375, 0, 0.25], ["Pd", "12b", 0.875, 0, 0.25], ["Sb", "16c", 0.09, 0.09, 0.09]], "relaxed_in": "r²SCAN", "starting_structure": "a calculated one from the Alexandria database"}, "ground_state": {"method": "r²SCAN", "program": "our DFT code", "energy_above_hull_meV_per_atom": 91, "magnetic_order": "none"}, "notes_on_the_results": {"notes": ["The remaining notes are on the crystal's structure and ground state.", "Without spin–orbit coupling, a narrow gap in r²SCAN of a compound of Sb, Te, Hg or Tl can be too wide as well as too narrow."]}, "run_times": {"this_property": ["Our DFT code, r²SCAN single point with density of states (20 atoms, 5×5×5 k-mesh, 9×9×9 k-mesh for the density of states): 93 s on 16 vCPUs (Intel Xeon)."]}}